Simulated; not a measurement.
{"formula": "Rb2Cu2NiF6", "space_group": "C2/m", "property": "magnetic ground state among collinear orders", "method": {"name": "r²SCAN+U (U = 2.4 eV on Ni)", "program": "dft", "known_error": "On oxides and halides with a U in our tests, it told rightly whether a magnet has a net moment or is an antiferromagnet in 158 of 184, missed measured ordered moments by 0.3 μB on average, and gave an order to 10 of 11 that really have none. Its competing phases and elements may have used any of our builds. Put on one zero, their energies agreed within 0.13 meV per atom in nine of ten, but about one magnetic run in fifty ended in another state."}, "notes": ["The moments are spins alone, and a site's is that within a sphere whose radius is about 0.4 of its atom's shortest bond.", "In our tests on five chlorides and bromides, the gap in r²SCAN with a U was up to 1.5 eV too narrow. We have tested no fluoride, whose gap may be several eV too narrow."], "caution": "Some of these results are doubtful; see the notes after them.", "values": {"magnetic_order": "antiferromagnetic", "kind_of_order_is_decided_in_this_method": true, "net_moment_μB_per_formula_unit": 0.0, "site_moments_μB": {"Ni": [1.74, -1.74]}, "list_of_orders": [{"order": "the ground state's order (spins opposed in all of the Ni–Ni pairs at 5.93 Å and all at 5.99 Å)", "energy_meV_per_magnetic_atom": -3.1}, {"order": "spins opposed in all of the Ni–Ni pairs at 5.93 Å and half at 5.99 Å", "energy_meV_per_magnetic_atom": -2.0}, {"order": "spins opposed in none of the Ni–Ni pairs at 5.93 Å and all at 5.99 Å", "energy_meV_per_magnetic_atom": -1.6}, {"order": "spins opposed in all of the Ni–Ni pairs at 5.93 Å and none at 5.99 Å", "energy_meV_per_magnetic_atom": -1.6}, {"order": "parallel spins", "energy_meV_per_magnetic_atom": 0}]}, "structure": {"cell": {"a": 10.168, "b": 6.351, "c": 5.934, "beta": 116.09}, "sites": [["Rb", "4i", 0.2167, 0, 0.6698], ["Cu", "4i", 0.4558, 0, 0.261], ["Ni", "2a", 0, 0, 0], ["F", "4i", 0.2198, 0, 0.1782], ["F", "8j", -0.0037, 0.2158, 0.2474]], "relaxed_in": "r²SCAN+U (U = 2.4 eV on Ni)", "starting_structure": "a calculated one from the Alexandria database"}, "ground_state": {"method": "r²SCAN+U", "program": "dft", "energy_above_hull_meV_per_atom": 179}, "notes_on_the_results": {"notes": ["By their coarse meshes of k-points, the list's energies can be several meV off.", "Spins are opposed in all of the Ni–Ni pairs at 5.93 Å and in all at 5.99 Å.", "This is the lowest state found from 11 collinear starts. The list's distances and energies, per Ni, are from rougher runs with fewer k-points, on the structure relaxed from parallel spins. With the full k-points, and relaxed only where that promised a gain, this state lies 3.1 meV per Ni below parallel spins. Relaxing this order promised next to no gain, so its structure is the one to which the parallel start relaxed. The list leaves out further states, from −1.3 up."]}}